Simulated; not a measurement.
{"formula": "CrTiF6", "space_group": "I4/mmm", "property": "magnetic ordering temperature, exchange couplings and magnons", "method": {"name": "r²SCAN+U (U = 1 eV on Cr and 1.4 eV on Ti) fit to collinear orders' energies, with a classical Monte Carlo", "program": "The DFT code and UppASD 6.0.2", "known_error": "On oxides and fluorides with a U it was mostly too low, and came within a quarter of the measured ordering temperature for 7 of 9 in our first test but only 1 of 11 in a second, where it gave 0.1 to 2 times the measured one, and it was far too high for a ferromagnetic iodide."}, "notes": ["These values belong to the calculated collinear order, which may well not be the real one, and another order would have others.", "The couplings are from the energies of collinear orders, with the relaxed crystal held. 14 runs were made, in cells of up to 32 atoms. The k-meshes have 36 to 81 points.", "The model leaves out anisotropy, which can hold a collinear order against a small gain.", "The Curie–Weiss temperature is much rougher than an ordering temperature, and can have the wrong sign where couplings compete.", "A coupling's neighbours are the number of such pairs that an atom of its first site has, on average.", "With the same couplings, quantum spins S would have mean-field and Curie–Weiss temperatures (S + 1)/S times as large as these classical ones.", "With a U the couplings and magnons may still be too strong. Classical spins order too low, which can hide that in the temperature.", "The remaining notes are on the crystal's structure and ground state.", "In our tests on five chlorides and bromides, the gap in r²SCAN with a U was up to 1.5 eV too narrow. We have tested no fluoride, whose gap may be several eV too narrow.", "r²SCAN+U can choose the wrong magnetic order, or give one to a crystal that really has none."], "caution": "Some of these results are doubtful; see the notes after them.", "values": {"neel_temperature_K": null, "mean_field_temperature_K": null, "curie_weiss_temperature_K": -3.7, "model_keeps_the_order": false, "magnon_bandwidth_meV": null, "mean_spins_with_what_they_induce_μB": {"Cr": 4.0}, "chief_couplings": [{"pair": "Cr–Cr", "distance_Å": 5.49, "neighbours": 4, "spins": "opposed", "J_meV": -0.28}, {"pair": "Cr–Cr", "distance_Å": 5.66, "neighbours": 8, "spins": "half opposed", "J_meV": -0.03}, {"pair": "Cr–Cr", "distance_Å": 7.77, "neighbours": 4, "spins": "parallel", "J_meV": 0.39}, {"pair": "Cr–Cr", "distance_Å": 8.23, "neighbours": 2, "spins": "parallel", "J_meV": -0.56}]}, "structure": {"cell": {"a": 5.491, "c": 8.235}, "sites": [["Cr", "2a", 0, 0, 0], ["Ti", "2b", 0, 0, 0.5], ["F", "4e", 0, 0, 0.2755], ["F", "8h", 0.2563, 0.2563, 0]], "relaxed_in": "r²SCAN+U (U = 1 eV on Cr and 1.4 eV on Ti)", "starting_structure": "a calculated one, made by putting other elements into a structure from the Materials Project or the Crystallography Open Database and relaxing it with the learned potential PET-OMat"}, "ground_state": {"method": "r²SCAN+U", "program": "dft", "energy_above_hull_meV_per_atom": 78, "magnetic_order": "antiferromagnetic"}, "notes_on_the_results": {"notes": ["They are fitted to E = −Σ J e·e over pairs of unit vectors, so a positive J favours parallel spins. There are 4 couplings, out to 8.2 Å, which take in those of longer bonds. The fit misses the energies by 0.01 meV per spin, where those energies span 3.3 meV per spin. One of the orders lies 1.1 meV per spin below the calculated order.", "All of one atom's couplings add up to: Cr +1.54 meV. In such a sum each counts as positive where it favours this order. In the model, parallel spins lie 1.2 meV per spin above this order, with the structure held.", "Cooled in UppASD, the model ends in a spiral or canted state, 1.1 meV per spin below this order. That gain is 59.4% of the cooled state's energy. In that state the Cr–Cr pairs at 5.66 Å that are opposed in this order have a mean cosine of 0.00, and the Cr–Cr pairs at 8.23 Å that are parallel in this order have a mean cosine of −1.00.", "In a classical Monte Carlo (UppASD) the cooled state orders at 12 K, against 15 K in mean field. Since that state isn't the collinear order that was calculated, neither of its temperatures is given as a value.", "The remaining notes are on the crystal's structure and ground state.", "The crystal lies 78 meV per atom above another structure of this formula, one from our own calculations in space group P-1."]}, "run_times": {"this_property": ["r²SCAN+U single point, 8 runs (spin-polarised): from 25 s (16 atoms, 72 k-points) to 77 s (32 atoms, 36 k-points) on 4 vCPUs (Intel Xeon), summing to 6.3 min.", "r²SCAN+U single point, 6 runs (spin-polarised): from 8 s (32 atoms, 48 k-points) to 66 s (16 atoms, 81 k-points) on 16 vCPUs, summing to 2.4 min.", "UppASD, classical Heisenberg Monte Carlo temperature scan with the model's ground state (2 spins and 18 couplings per cell, supercells of some thousands of spins): 24 s on 16 vCPUs (Intel Xeon).", "Together these used 70 vCPU-minutes."]}}